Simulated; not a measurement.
{"formula": "CaMgZnGa2", "space_group": "I-4m2", "property": "optical response and colour of a metal", "method": {"name": "r²SCAN", "program": "dft", "known_error": "In our tests on 21 metals, its reflectance near 633 nm missed the measured one by 4 percentage points in the median, but by 19 to 28 in copper, TiN and AuAl₂, and in an earlier test by 38 in VN."}, "notes": ["The spectrum is that of independent particles, without local fields or spin–orbit coupling. The free electrons' damping isn't calculated, but taken as 0.1 eV. The transitions between bands are smeared by 0.1 eV, and their lifetimes, which would smooth peaks and dips, are left out.", "A reflectance is a flat surface's at normal incidence, and the colour is that of its mirror reflection in daylight. They and ε are means over polarisations. The film is free-standing and has that mean ε, and the sunlight is AM1.5G. The sphere is far smaller than the wavelength, and a value for a range is a mean over photon energy. The dip is the lowest clear local minimum from 390 to 750 nm, and its place is only rough.", "The lowest plasmon is taken as the first energy at which ε₁ rises through zero with an ε₂ under 2, or under 5 if that zero is sharp. The strongest peak of energy loss can lie far higher. Over 8 eV ε₁ often grazes zero, so the plasmon can be many eV wide, and another zero could have counted. Its energy hasn't been tested against measurement."], "structure": {"cell": {"a": 4.241, "c": 11.369}, "sites": [["Ca", "2a", 0, 0, 0], ["Mg", "2c", 0, 0.5, 0.25], ["Zn", "2d", 0, 0.5, 0.75], ["Ga", "4e", 0, 0, 0.392]], "relaxed_in": "r²SCAN", "starting_structure": "a calculated one from the Open Quantum Materials Database"}, "values": {"unscreened_plasma_energy_of_free_electrons_eV": 5.59, "least_unscreened_plasma_energy_over_polarisations_eV": 5.53, "polarisation_of_plasmon_and_onset": "none, as they are those of the mean ε", "lowest_plasmon_eV": 12.59, "interband_onset_eV": null, "reflectance_percent": {"450 nm": 51, "550 nm": 63, "633 nm": 55, "650 nm": 53}, "permittivity_at_633_nm": {"ε1": 3.1, "ε2": 24}, "dip_in_reflectance": {"wavelength_nm": 410, "reflectance_percent": 44}, "interband_ε2": {"0.5 eV": 27, "0.75 eV": 21, "1 eV": 15, "1.25 eV": 14, "1.5 eV": 14, "2 eV": 24, "3 eV": 11, "5 eV": 5.0}, "colour_CIELAB": {"L*": 82, "a*": -8, "b*": 8, "C*": 12}, "sunlight_absorbed_by_an_opaque_piece_percent": 40, "daylight_through_a_10_nm_film_percent": 20, "width_of_hyperbolic_range_eV": 0.0, "absorption_of_a_small_sphere_in_water_um2_per_um3": {"400 to 700 nm": 17, "700 to 1350 nm": 7.6}, "mean_interband_ε2_from_800_to_2500_nm": 17}, "ground_state": {"method": "r²SCAN", "program": "dft", "energy_above_hull_meV_per_atom": 31, "magnetic_order": "none"}, "notes_on_the_results": {"notes": ["The free electrons' plasma energy is 5.59 eV (5.5 across c and 5.7 along c). The mean ε₁ first rises through zero at 1.42 eV, but with an ε₂ of 14 that is too damped to count as a plasmon. The lowest zero that is sharp, or has little loss, is the plasmon at 12.59 eV.", "Up to 8 eV, the mean ε₂ of the transitions between bands has local peaks of 26 at 2.1 eV and 17 at 3.4 eV. It is already over 1 at 0.3 eV, the lowest energy that is looked at, so no onset is given. A clear window, in which it stays under 1 just above the plasmon, is looked for only where the plasmon lies under 5 eV.", "At 633 nm, by axis, ε is 7.2 + 22i across c and −5.3 + 28i along c. Depending on the polarisation, it reflects 51% across c and 63% along c, a contrast of 12 points.", "Between 0.5 and 5 eV, a small sphere of it in water absorbs with its most prominent peak at 2.89 eV, where its cross-section for each volume is 28 μm² per μm³ and ε is −2.3 + 10i for the polarisation that absorbs most. By 5 eV that cross-section has risen further, to 99. The sphere's plasmon needs ε₁ near −3.5 and a small ε₂.", "From 1.78 eV to 2.13 eV, ε₁ is negative for one polarisation and positive for another, and that is the widest of several such stretches. But to count as hyperbolic it has to be larger in size than ε₂ in both, and no such range is 0.05 eV wide. Within that stretch it comes nearest at 2.03 eV, where ε is 5.7 + 24i across c and −6.5 + 27i along c."]}, "run_times": {"this_property": ["r²SCAN single point with independent-particle optics (5 atoms, 576 k-points, 65 bands, k·p interpolation between the k-points): 50 s on 4 vCPUs (AMD EPYC)."]}}